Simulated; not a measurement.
{"formula": "ZnBe3Te4", "space_group": "P-43m", "property": "dielectric response", "method": {"name": "r²SCAN perturbation theory, at 0 K", "program": "dft", "known_error": "In our tests against measurements, in r²SCAN, electronic permittivities of main-group and closed-shell compounds were typically 4% too high (65 crystals), and static ones under 20 were 4% off (85, mostly measured at room temperature)."}, "notes": ["The indices and the reflectance, at normal incidence, hold well below the gap and above the vibrations, and the polarisability is by Clausius and Mossotti's relation.", "Tensors have x along a and y in the plane of a and b, and a Born tensor is that of the atom at its site's listed position, with a row for each direction of the field.", "The listed frequencies are harmonic, at Γ and transverse, with each degenerate set given once. Stability away from Γ wasn't calculated.", "The static permittivity is for a cell that keeps its shape, so it leaves out any part from a piezoelectric strain.", "The values leave out spin–orbit coupling.", "The remaining notes are on the crystal's structure and ground state.", "The gap in r²SCAN is typically 20 to 30% too narrow, by our tests.", "With spin–orbit coupling a gap in r²SCAN is usually too narrow, so it needn't be nearer the real one than the gap without."], "caution": "Some of these results are doubtful; see the notes after them.", "structure": {"cell": {"a": 5.777}, "sites": [["Zn", "1a", 0, 0, 0], ["Be", "3c", 0, 0.5, 0.5], ["Te", "4e", 0.2595, 0.2595, 0.2595]], "relaxed_in": "r²SCAN", "starting_structure": "a calculated one, made by putting other elements into a structure from the Materials Project or the Crystallography Open Database and relaxing it with the learned potential PET-OMat"}, "values": {"static_permittivity": 8.84, "electronic_permittivity": 7.11, "ionic_permittivity": 1.72, "refractive_index": 2.67, "principal_refractive_indices": [2.667, 2.667, 2.667], "birefringence": 0.0, "reflectance_below_the_gap": 0.207, "electronic_polarisability_Å3_per_formula_unit": 30.9, "static_permittivity_tensor": [[8.84, 0, 0], [0, 8.84, 0], [0, 0, 8.84]], "electronic_permittivity_tensor": [[7.11, 0, 0], [0, 7.11, 0], [0, 0, 7.11]], "born_charges_e": [{"site": "Zn", "mean": 1.84}, {"site": "Be", "mean": 1.54, "tensor": [[1.72, 0, 0], [0, 1.45, 0], [0, 0, 1.45]]}, {"site": "Te", "mean": -1.62, "tensor": [[-1.62, 0.05, 0.05], [0.05, -1.62, 0.05], [0.05, 0.05, -1.62]]}], "infrared_active_frequencies_cm-1": [81, 198, 420, 492], "permittivity_that_each_adds": [0.14, 0.36, 1.13, 0.09], "other_optical_frequencies_cm-1": [97, 150, 165, 378], "highest_polar_longitudinal_frequency_cm-1": 498}, "ground_state": {"method": "r²SCAN", "program": "dft", "energy_above_hull_meV_per_atom": 17, "magnetic_order": "none"}, "notes_on_the_results": {"notes": ["The k-mesh may be coarse for the vibrations. It wasn't refined further, since a small error in their forces would change the static permittivity by under 4%.", "Of the 1.72 that the ions add to the mean permittivity, 1.13 comes from the vibration at 420 cm⁻¹ (kinetic energy 94% Be) and 0.36 from that at 198 cm⁻¹ (63% Zn and 37% Te). The lowest vibration that adds 0.1 or more is at 81 cm⁻¹ (72% Te and 26% Zn), and adds 0.14. The polar vibrations' mean frequency, weighted by what each adds and taken over inverse squares, is 216 cm⁻¹.", "The lowest optical vibration's kinetic energy is 72% Te and 26% Zn, and the highest one's 99% Be."]}, "run_times": {"this_property": ["r²SCAN DFPT Γ-point phonons, permittivity and Born charges with their ground state (8 atoms, 5×5×5 k-mesh, further k-points of its own for the field's response): 18 s on 16 vCPUs (AMD EPYC)."]}}